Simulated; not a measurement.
{"formula": "CdAl4O7", "space_group": "C2/c", "property": "orbital make-up of the electronic states", "method": {"name": "r²SCAN, with Löwdin's projections of the states", "program": "our DFT code", "known_error": "In our tests on 61 crystals, our DFT code and VASP agreed within 0.05 eV on a centre and 1 point on a share nine times in ten, but another choice of orbitals often changes a share by 10 to 60% of itself, and typically moves a centre by 0.1 eV, or by 0.3 for an early metal's d and 0.7 for a metal's p."}, "notes": ["Our DFT code projects the states on free atoms' orbitals, made orthogonal by Löwdin's method, and our own script averages over energy, so counts and shares are approximate.", "A shell's centre is the mean energy of the middle 80% of its filled states, over all its element's atoms, and its marks are the means around their 10% and 90% points. Its count includes its share of the bonds, so a formally empty shell has one too.", "What a shell has below the lowest energy that is counted, as in the 2s bands of N, O and F, is left out, so its count can be short.", "In our tests against measurement (in arXiv:1505.05245 and arXiv:2007.11150), r²SCAN put the d states of Zn and Cd 1.6 to 3.2 eV too high.", "Energies are from the valence-band top, and states are counted down to −12 eV, or −17 for Cd 4d. A shell may have gaps between its marks, so its centre is a mean and needn't be a level. Weight in a distant band can pull a mark far out, and the centre too.", "The shares of the highest filled and the lowest empty state are means over any states that are degenerate with them. Those within 0.3 eV can differ, since a flatter band nearby can outweigh that state.", "The remaining notes are on the crystal's structure and ground state.", "The gap in r²SCAN is typically 20 to 30% too narrow, by our tests."], "caution": "Some of these results are doubtful; see the notes after them.", "values": {"filled_shells": {"Cd 4d": {"electrons_per_atom": 9.9, "centre_eV": -6.0, "lower_mark_eV": -6.3, "upper_mark_eV": -4.0}, "Al 3p": {"electrons_per_atom": 0.7, "centre_eV": -3.51, "lower_mark_eV": -5.4, "upper_mark_eV": -1.5}, "O 2p": {"electrons_per_atom": 5.2, "centre_eV": -2.51, "lower_mark_eV": -5.2, "upper_mark_eV": -0.7}}, "shares_within_0.3_eV_of_the_valence_band_top_percent": {"O 2p": 97, "Cd 4d": 1, "Al 3p": 1, "the rest": 1}, "shares_within_0.3_eV_of_the_conduction_band_bottom_percent": {"O 2p": 6, "Al 3p": 3, "the rest": 91}, "shares_of_the_highest_filled_state_percent": {"O 2p": 98, "the rest": 1}, "shares_of_the_lowest_empty_state_percent": {"O 2p": 3, "the rest": 96}}, "structure": {"cell": {"a": 12.629, "b": 8.854, "c": 5.417, "beta": 105.39}, "sites": [["Cd", "4e", 0, 0.2101, 0.25], ["Al", "8f", 0.1226, 0.4383, 0.7388], ["Al", "8f", 0.1578, 0.0835, 0.8159], ["O", "4e", 0, 0.4712, 0.25], ["O", "8f", 0.1144, 0.0652, 0.0963], ["O", "8f", 0.1162, 0.2504, 0.648], ["O", "8f", 0.1962, 0.4461, 0.0715]], "relaxed_in": "r²SCAN", "starting_structure": "a calculated one from the Materials Project"}, "ground_state": {"method": "r²SCAN", "program": "our DFT code", "energy_above_hull_meV_per_atom": 20, "magnetic_order": "none"}, "notes_on_the_results": {"notes": ["The rest of the states lies in shells that aren't named, such as most elements' outer s, or in no orbital, as between the atoms. At the conduction-band bottom it is so large that the named shells are a poor description. Most metals' empty p shells aren't projected on, so their neighbours' counts and shares take in part of that weight."]}, "run_times": {"this_property": ["Our DFT code, r²SCAN single point with density of states (24 atoms, 80 k-points, 704-point k-mesh for the density of states): 35 s on 16 vCPUs (AMD EPYC)."]}}